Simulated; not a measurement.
{"formula": "Y5P4S", "space_group": "I4/m", "property": "relaxed structure and formation energy", "method": {"name": "r²SCAN", "program": "dft", "known_error": "On compounds other than oxides and halides in our tests, it missed measured formation enthalpies by 0.06 eV per atom and volumes by 1.6% on average. Its competing phases and elements may have used any of our builds. Put on one zero, their energies agreed within 0.13 meV per atom in nine of ten, but about one magnetic run in fifty ended in another state."}, "notes": ["A learned potential took the relaxation's first steps, and DFT finished it. No distortion of lower symmetry was looked for, except any that an order of spins or orbitals brings, so the crystal may be unstable against one.", "The hull is built from a list of measured and predicted phases of these elements, in the same method. Most of those were relaxed by a learned potential and then loosely by DFT, which in a few left the potential's cell as it was.", "In our tests the cohesive energies of 22 transition metals missed by 0.4 eV per atom on average, and a compound carries its elements' errors in proportion.", "The states at the Fermi level are averaged over about 0.1 eV.", "A label such as Y1 counts that element's sites, in the structure's order.", "The formation energy is relative to hcp Y (ferromagnetic in r²SCAN, unlike the real metal; the moments lower that metal by about 40 meV per Y atom), black P (measured enthalpies usually start from red P or else from white P, which lies higher) and orthorhombic S₈.", "Our list of phases has no other structure of this formula, so none was compared."], "values": {"formation_energy_eV_per_atom": -2.014, "energy_above_hull_meV_per_atom": 0, "cohesive_energy_eV_per_atom": 5.72, "band_gap_eV": 0.0, "states_at_fermi_level_per_eV_per_atom": 0.18, "unenhanced_sommerfeld_coefficient_mJ_per_K2_per_mol_of_atoms": 0.42, "density_g_per_cm3": 4.42, "volume_Å3_per_atom": 22.56, "magnetic_order": "none", "dimensions_of_bonding": 3, "is_polar": false, "nearest_neighbours_Å": {"Y–P": 2.8, "Y–S": 2.82}, "neighbours": {"Y1": "4 P at 2.82 Å and 2 S at 2.82 Å [YP₄S₂ octahedron]", "Y2": "5 P at 2.80 to 2.84 Å and 1 S at 2.86 Å [YP₅S octahedron]", "P": "6 Y at 2.80 to 2.84 Å", "S": "6 Y (2 at 2.82 and 4 at 2.86 Å)"}, "shortest_distances_of_other_pairs_Å": {"Y–Y": 3.95}, "lowest_mixture_of_other_formulas": [{"formula": "Y6P5S", "space_group": "C2/m", "share_of_atoms": 0.6, "formation_energy_eV_per_atom": -1.995, "structure_is_from": "Alexandria"}, {"formula": "Y4P3S", "space_group": "I4/mmm", "share_of_atoms": 0.4, "formation_energy_eV_per_atom": -2.04, "structure_is_from": "Alexandria"}], "energy_above_that_mixture_meV_per_atom": -2}, "structure": {"cell": {"a": 8.939, "c": 5.646}, "sites": [["Y", "2a", 0, 0, 0], ["Y", "8h", 0.1961, 0.3983, 0], ["P", "8h", 0.1005, 0.7015, 0], ["S", "2b", 0, 0, 0.5]], "relaxed_in": "r²SCAN", "before_relaxation": {"source": "a calculated one from the Alexandria database", "space_group": "I4/m", "cell": {"a": 8.938, "c": 5.65}, "sites": [["Y", "2a", 0, 0, 0], ["Y", "8h", 0.1963, 0.3984, 0], ["P", "8h", 0.1006, 0.7015, 0], ["S", "2b", 0, 0, 0.5]]}}, "notes_on_the_results": {"notes": ["Through its 4 P and 2 S, Y1 shares edges with 12 Y, and corners with 6 Y (Y–S/P–Y 179 to 180°). Through its 5 P and 1 S, Y2 shares edges with 12 Y, and corners with 6 Y (Y–P/S–Y 178 to 180°).", "The relaxed crystal is itself among the listed phases, one from Alexandria.", "No lower state came from starting with parallel spins."]}, "run_times": {"relaxation_and_ground_state": ["The learned potential PET-MAD, first guess at the structure, which DFT may not use (10 atoms): 14 s on 4 vCPUs (Intel Xeon).", "r²SCAN single point, 5 runs (10 atoms): from 7 s (160 k-points, light settings) to 13 s (160 k-points, spin-polarised, light settings) on 4 vCPUs (AMD EPYC), summing to 52 s.", "r²SCAN relaxation (10 atoms, 180 k-points, 4 steps): 8 s on 16 vCPUs (AMD EPYC).", "r²SCAN single point with band energies (10 atoms, 256 k-points, bands at 191 k-points): 9 s on 16 vCPUs (AMD EPYC).", "Together these used 8.9 vCPU-minutes."]}}